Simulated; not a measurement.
{"material": "amorphous Si₈₆Sr₈Al₆ oxide", "nominal_atomic_percent": {"Al": 2.08, "O": 65.4, "Si": 29.76, "Sr": 2.77}, "how_its_cells_were_made": "The learned potential PET-MAD-S 1.6 cooled 6 melts of about 101 atoms (starting temperature 4200 to 4500 K) at 93 to 99 K/ps, with its pressure corrected to DFT's, to 45% of their starting temperature, and then to 300 K in a few ps. VASP, in r²SCAN+rVV10 without spin, then relaxed each glass's atoms and volume at 0 K. Springs kept the hot anions from pairing. So fast a quench leaves more disorder than a real glass has, and the composition may really crystallise or unmix.", "cell": "Number 2 of 6. One cell's values scatter about the glass's.", "atoms_in_the_cell": {"Al": 2, "O": 66, "Si": 30, "Sr": 3}, "structure": {"method": "A learned potential's quench, last relaxed in r²SCAN+rVV10 by our DFT code.", "cubic_cell_side_angstrom": 11.056, "positions_angstrom": {"Al": [[3.23, 6.49, 3.38], [9.24, 10.13, 5.68]], "O": [[5.55, 2.13, 1.33], [8.78, 3.07, 3.24], [10.31, 0.15, 4.85], [10.82, 7.95, 10.75], [3.51, 5.8, 10.25], [8.99, 10.8, 7.27], [9.8, 2.47, 6.08], [2.83, 8.19, 3.25], [9.82, 5.8, 9.81], [5.16, 8.85, 4.41], [5.15, 5.02, 7.59], [0.66, 10.46, 2.62], [6.14, 1.81, 9.98], [5.84, 6.91, 9.27], [0.73, 3.35, 9.94], [8.54, 8.87, 9.87], [6.04, 7.29, 6.56], [1.59, 1.0, 9.08], [2.23, 3.85, 0.85], [10.14, 1.74, 8.75], [3.21, 1.28, 5.87], [4.32, 8.29, 10.82], [3.54, 5.93, 1.78], [0.43, 4.18, 5.14], [10.49, 3.51, 1.23], [10.06, 10.3, 0.56], [1.16, 6.33, 8.86], [4.63, 6.35, 4.45], [7.72, 10.01, 4.84], [7.62, 1.5, 5.13], [0.99, 3.02, 7.41], [3.81, 2.08, 3.35], [7.65, 5.28, 3.01], [2.61, 9.66, 9.12], [1.34, 1.51, 3.97], [6.08, 3.28, 3.6], [9.97, 7.36, 7.72], [7.78, 5.87, 8.09], [1.5, 5.97, 3.55], [5.99, 0.59, 3.43], [3.56, 7.52, 8.25], [8.91, 7.39, 2.08], [10.23, 8.68, 5.55], [7.83, 2.12, 7.69], [10.04, 4.73, 7.35], [5.62, 0.18, 6.01], [4.58, 9.68, 1.95], [4.33, 0.97, 8.18], [1.49, 10.29, 0.21], [3.21, 10.64, 3.96], [6.2, 10.37, 8.9], [7.32, 7.3, 4.36], [8.16, 2.14, 0.82], [4.41, 10.99, 10.68], [6.75, 4.22, 0.03], [9.92, 6.17, 4.12], [0.95, 1.5, 0.73], [0.73, 6.55, 5.95], [7.75, 4.0, 5.48], [1.32, 8.66, 7.12], [10.99, 10.03, 9.19], [8.34, 0.31, 9.76], [6.59, 9.65, 0.25], [10.18, 1.17, 2.35], [3.62, 9.82, 6.78], [1.13, 6.09, 0.44]], "Si": [[0.84, 3.09, 0.49], [6.18, 6.18, 7.77], [2.77, 8.87, 7.75], [10.06, 9.31, 10.3], [5.78, 7.41, 4.95], [6.66, 2.67, 0.24], [3.96, 9.33, 3.41], [6.72, 0.19, 4.84], [2.89, 1.13, 4.27], [8.8, 0.94, 8.31], [4.29, 7.15, 9.69], [0.06, 0.59, 3.62], [4.94, 9.67, 0.41], [4.2, 0.29, 6.71], [9.38, 5.93, 8.2], [5.25, 0.59, 9.44], [9.33, 2.51, 1.85], [0.28, 6.5, 10.13], [7.53, 3.9, 3.85], [2.66, 5.41, 0.58], [7.4, 10.05, 9.95], [1.42, 10.55, 9.67], [5.37, 2.0, 2.91], [8.46, 6.64, 3.41], [10.82, 3.61, 6.49], [0.36, 0.03, 1.12], [0.34, 5.71, 4.62], [0.59, 2.23, 8.8], [8.18, 2.56, 6.16], [0.01, 7.85, 6.62]], "Sr": [[7.64, 6.32, 0.14], [0.31, 7.95, 2.26], [2.8, 5.05, 7.65]]}}, "density": {"method": "The volume that VASP's r²SCAN+rVV10 gave after the learned potential's quench.", "known_error": "It was 4% from the measured density (root mean square) in 45 oxide glasses and dense films.", "g_per_cm3": 2.72}, "thermal_conductivity": {"method": "Calculated by the harmonic theory of Allen and Feldman, in r²SCAN+rVV10 without spin, by our plane-wave PAW DFT code. That relaxed the cell's atoms again at its volume, to 0.003 eV/Å, and found its force constants by perturbation theory, at 500 eV and Γ. They were interpolated to 4×4×4 wavevectors, with the long-ranged forces of the Born charges. A mode's diffusivity sums its couplings to the others by the heat flux, and we gave that sum's delta function a Gaussian's standard deviation of 1.5 meV, which is four spacings of the lower half of the modes. The modes have Bose–Einstein statistics, and the structure is frozen at every temperature. Anharmonicity, the long free paths of sound waves, any electrons' heat and a film's interfaces are left out.", "known_error": "It usually reads low, and it failed its check on films. For about 55 bulk oxide glasses at room temperature, it gave a median 0.8 of the measured value, and 0.65 to 1.1 for eight in ten. About a quarter of those were measured as diffusivities, which we multiplied by our own heat capacities. For 19 oxide and nitride films the median was 0.8 too, but that range was 0.5 to 1.6, and it predicted the changes between one laboratory's films no better than assuming none. In–Zn and In–Ga–Zn oxides read 0.45 to 0.75, and no oxide of Hf or Zr could be checked. Other temperatures are nearly unchecked, and the cold values can be much lower still, as Si₃N₄'s was at 100 K.", "at_300_k_w_per_m_k": 0.882, "along_x_y_and_z_at_300_k_w_per_m_k": [0.98, 0.719, 0.947], "by_temperature_w_per_m_k": {"100 K": 0.418, "150 K": 0.593, "200 K": 0.719, "250 K": 0.811, "300 K": 0.882, "400 K": 0.981, "500 K": 1.04, "600 K": 1.08}}, "dielectric_response": {"method": "Perturbation theory in r²SCAN+rVV10 by our DFT code, on a shifted 2×2×2 mesh, with the ions' part from the harmonic modes at Γ. One soft mode can dominate that part in a cell.", "known_error": "These weren't themselves checked against measurements. In 356 oxide cells both constants were a median 2% above those of a method in VASP, whose static constant erred by about 25% against measured oxides. That one was 1.6 to 1.8 times too high for five of nine films with much La or Zr, and only 0.4 to 0.6 of the four highest measured constants, those of Nb₂O₅, SrTa₂O₆, LaLuO₃ and a bismuth borate.", "electronic_dielectric_constant": 2.4, "static_dielectric_constant": 5.6, "mean_born_charges_e": {"Al": 2.69, "O": -1.66, "Si": 3.22, "Sr": 2.47}}, "run_times": ["r²SCAN+rVV10 relaxation, perturbation theory with a field and Allen–Feldman sums in our DFT code (101 atoms): 423 s on 16 vCPUs (AMD EPYC)."]}